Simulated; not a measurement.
{"formula": "BaCd2", "space_group": "Imma", "property": "plasma frequency and Fermi velocity", "method": {"name": "r²SCAN", "program": "The DFT code and BoltzTraP2 26.3.1", "known_error": "In our tests on 28 metals, its plasma frequencies missed the measured ones by 13% in the median and were mostly too high, most of all in the magnets Fe and FeSn, at 1.7 and 2.6 times the measured."}, "notes": ["BoltzTraP2 interpolated the bands from 1245 irreducible k-points. The sums over the Fermi surface are at 300 K, without spin–orbit coupling. The plasma frequency is Drude's, unscreened. All electrons are taken to have one mean free path λ, which isn't calculated. Correlations that make electrons heavier are left out."], "structure": {"cell": {"a": 5.292, "b": 8.455, "c": 8.541}, "sites": [["Ba", "4e", 0, 0.25, 0.0522], ["Cd", "8h", 0, 0.0669, 0.663]], "relaxed_in": "r²SCAN", "starting_structure": "a calculated one from the Materials Project"}, "values": {"plasma_frequency_eV": 2.81, "rms_fermi_velocity_1e5_m_per_s": 4.03, "resistivity_times_mean_free_path_1e-16_ohm_m2": 30.9, "lowest_plasma_frequency_eV": 2.49, "highest_plasma_frequency_eV": 3.18, "resistivity_times_mean_free_path_along_best_axis_1e-16_ohm_m2": 27.1, "resistivity_times_mean_free_path_along_worst_axis_1e-16_ohm_m2": 34.0}, "ground_state": {"method": "r²SCAN", "program": "dft", "energy_above_hull_meV_per_atom": 0, "magnetic_order": "none"}, "notes_on_the_results": {"notes": ["The plasma frequency is 3.18 eV along a, 2.74 along c and 2.49 along b, with a root mean square of 2.81. On their own k-mesh, these sums have 0.59 states per eV and atom at the Fermi level.", "The resistivity times λ is 27.1 × 10⁻¹⁶ Ω m² along a, 32.7 along b and 34.0 along c, with a harmonic mean of 30.9."]}, "run_times": {"this_property": ["r²SCAN single point with band energies (6 atoms, 256 k-points, bands at 72 k-points): 21 s on 4 vCPUs (AMD EPYC).", "r²SCAN single point with band energies, 6 runs (6 atoms, 256 k-points): from 12 s (bands at 200 k-points) to 31 s (bands at 1,245 k-points) on 16 vCPUs (AMD EPYC), summing to 2.0 min.", "BoltzTraP2, band interpolation and Boltzmann transport, 4 runs (6 atoms, 4 bands): from 5 s (200 irreducible k-points) to 14 s (1,245 irreducible k-points) on 4 vCPUs (AMD EPYC), summing to 33 s.", "Together these used 36 vCPU-minutes."]}}